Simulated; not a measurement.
{"material": "P4/nmm LaOCl(001) on monolayer WSe₂", "what": "A dielectric film's permittivity, and the inverse capacitance of its ideal interface, calculated in r²SCAN+rVV10", "check_against_measurements": "The interface capacitance from this method failed its check against measurements, so it is only an ideal, abrupt interface's and shouldn't be taken for a real device's. On six measured capacitors it did worse than guessing, being about 60 m²/F too low for two of amorphous Al₂O₃, for which sapphire stood in, and from 7 too low to 9 too high for the others. The permittivities were far better than guessing, but also missed the bars that were set beforehand: the static one through a few crystals with soft modes, and the electronic one narrowly.", "cell": {"method": "Both lattices are from r²SCAN+rVV10 in VASP, and the channel is strained to fit the film. This is the pair's smallest fit, whose faces needn't be those that would grow. The learned potential PET-MAD, with D3's dispersion, relaxed 32 placings and chose the endings and how the two lie, on a thicker channel that was then cut to one layer. r²SCAN+rVV10 in our DFT code then relaxed the stack to 0.01 eV/Å, within any symmetry that it nearly had, and with the channel's furthest plane of atoms held where that potential left it. The DFT runs have no spin. It wasn't searched for unstable modes, and nothing tests whether the two would react.", "film": {"bulk_lattice_lengths_A": [4.099, 4.099, 6.889], "atoms": 150, "thickness_between_outer_atoms_A": 32.8, "plane_at_the_interface_before_relaxing": "5 Cl"}, "channel": {"bulk_lattice_lengths_A": [3.299, 3.299, 13.083], "atoms": 27, "thickness_between_outer_atoms_A": 3.4, "plane_at_the_interface_before_relaxing": "9 Se", "strain_in_the_plane": "+1.4% and −2.4%"}, "shortest_distance_across": "3.57 Å, from the channel's Se to the film's Cl"}, "definitions": "The permittivity is along the film's normal. For a film of thickness t, 1/C per area is t/(ε ε₀) plus this one interface's inverse capacitance, and a capacitor's other interface adds its own. t counts from where the film would begin if all its atoms had the density of its middle, and each Å by which that plane is moved into the film adds 11.29/ε m²/F. A negative value only means that the film acts thinner than t. The added oxide thickness is the same quantity in Å of SiO₂. The channel's quantum capacitance is left out, and is a further term in series, which can be far larger. Here t counts from 2.37 Å above the channel's highest atom. Our DFT code's own output counts t from the input's dielectric_boundary, midway between the two sides, so it prints another value.", "with_relaxed_ions": {"method": "r²SCAN+rVV10, with electrons drawn in by a charged sheet over the film. The ions relax in its field, at 0 K, with the film free along its normal and in shear but clamped in its plane. Constant forces cancel those that the first relaxation left.", "program": "our DFT code", "no_value": "It ran out of memory."}, "with_frozen_ions": {"method": "r²SCAN+rVV10, on 6×3 k-points with 0.026 eV of Fermi–Dirac smearing. A charged sheet over the film draws in 3×10¹² electrons per cm², and the values come from a straight line through the potential's change in the film. The ions are frozen.", "program": "Our DFT code (PAW, 500 eV)", "known_error": "The permittivity was 5% too high on average, against 36 measured crystals. This inverse capacitance wasn't compared with measurements. A k-mesh twice as fine moved it by up to 0.3 m²/F on ten electrodes. VASP repeated it within 0.5 on five of the six stacks that had a value in both codes.", "errors_from_the_lines_bend_and_any_leak_alone": {"permittivity": 0.002, "inverse_capacitance_m2_per_F": 0.03}, "electronic_permittivity": 3.95, "inverse_interface_capacitance_m2_per_F": 12.5, "added_oxide_thickness_A": 4.3}, "bulk_crystal": {"method": "The dielectric response of the film's bulk crystal in r²SCAN+rVV10, along the film's normal, at 0 K and in a fixed cell", "program": "our DFT code", "known_error": "Against measurements, the electronic value was 5% too high on average (41 crystals). The static one was a median of 5% off (43), but up to 60% too high where a mode is soft, and over three times too high in rutile.", "pressure_at_this_lattice_GPa": 0.2, "static_permittivity": 10.5, "electronic_permittivity": 3.95}, "structure": {"about": "As relaxed above. The first 150 atoms are the film's.", "cell_in_the_plane_A": [[4.099, 4.099], [-12.297, 8.198]], "symbols": "Cl La O O La Cl Cl La O O La Cl Cl La O O La Cl Cl La O O La Cl Cl La O O La Cl Cl La O O La Cl Cl La O O La Cl Cl La O O La Cl Cl La O O La Cl Cl La O O La Cl Cl La O O La Cl Cl La O O La Cl Cl La O O La Cl Cl La O O La Cl Cl La O O La Cl Cl La O O La Cl Cl La O O La Cl Cl La O O La Cl Cl La O O La Cl Cl La O O La Cl Cl La O O La Cl Cl La O O La Cl Cl La O O La Cl Cl La O O La Cl Cl La O O La Cl Se W Se Se W Se Se W Se Se W Se Se W Se Se W Se Se W Se Se W Se Se W Se", "positions_A": "-6.09 8.24 45.38; -8.14 10.29 43.99; -8.14 8.24 42.77; -6.09 10.29 42.77; -6.09 8.24 41.56; -8.14 10.29 40.23; -6.09 8.24 38.42; -8.14 10.29 37.09; -8.14 8.24 35.87; -6.09 10.29 35.87; -6.09 8.24 34.66; -8.14 10.29 33.33; -6.09 8.24 31.52; -8.14 10.29 30.19; -8.14 8.24 28.97; -6.09 10.29 28.97; -6.09 8.24 27.76; -8.14 10.29 26.43; -6.09 8.24 24.62; -8.14 10.29 23.29; -8.14 8.24 22.07; -6.09 10.29 22.07; -6.09 8.24 20.86; -8.14 10.29 19.53; -6.09 8.25 17.72; -8.14 10.30 16.39; -8.14 8.25 15.18; -6.09 10.29 15.17; -6.09 8.24 13.96; -8.15 10.28 12.59; -1.99 4.14 45.38; -4.04 6.19 43.99; -4.04 4.14 42.77; -1.99 6.19 42.77; -1.99 4.14 41.56; -4.04 6.19 40.23; -1.99 4.14 38.42; -4.04 6.19 37.09; -4.04 4.14 35.87; -1.99 6.19 35.87; -1.99 4.14 34.66; -4.04 6.19 33.33; -1.99 4.14 31.52; -4.04 6.19 30.19; -4.04 4.15 28.97; -1.99 6.19 28.97; -1.99 4.15 27.76; -4.04 6.19 26.43; -1.99 4.15 24.62; -4.04 6.20 23.29; -4.04 4.15 22.07; -1.99 6.20 22.07; -1.99 4.15 20.86; -4.04 6.20 19.53; -1.99 4.15 17.72; -4.04 6.20 16.39; -4.04 4.15 15.17; -1.99 6.20 15.18; -1.99 4.15 13.96; -4.04 6.20 12.59; -6.09 4.14 45.38; -8.14 6.19 43.99; -4.04 8.24 42.77; -6.09 6.19 42.77; -6.09 4.14 41.56; -8.14 6.19 40.23; -1.99 8.24 38.42; -8.14 6.19 37.09; -4.04 8.24 35.87; -6.09 6.19 35.87; -1.99 8.24 34.66; -8.14 6.19 33.33; -1.99 8.24 31.52; -8.14 6.19 30.19; -4.04 8.24 28.97; -6.09 6.19 28.97; -1.99 8.24 27.76; -8.14 6.19 26.43; -1.99 8.24 24.62; -8.14 6.20 23.29; -4.04 8.24 22.07; -6.09 6.20 22.07; -1.99 8.24 20.86; -8.14 6.20 19.53; -1.99 8.25 17.72; -8.14 6.20 16.39; -4.04 8.25 15.17; -6.09 6.20 15.17; -6.09 4.15 13.96; -8.13 6.20 12.59; -10.19 8.24 45.38; 0.06 2.09 43.99; -12.24 8.24 42.77; -10.19 10.29 42.77; -10.19 8.24 41.56; 0.06 2.10 40.23; -10.19 8.24 38.42; 0.06 2.10 37.09; 0.06 0.05 35.87; -10.19 10.29 35.87; -10.19 8.24 34.66; 0.06 2.10 33.33; -10.19 8.24 31.52; 0.06 2.10 30.19; 0.06 0.05 28.97; -10.19 10.29 28.97; -10.19 8.24 27.76; 0.06 2.10 26.43; -10.19 8.24 24.62; 0.06 2.10 23.29; 0.06 0.05 22.07; -10.19 10.29 22.07; -10.19 8.24 20.86; 0.06 2.10 19.53; -10.19 8.24 17.72; 0.06 2.10 16.39; -12.24 8.25 15.17; -10.19 10.30 15.18; -10.19 8.25 13.96; 0.08 2.12 12.59; 2.11 4.14 45.39; 0.06 6.19 43.99; 0.06 4.14 42.77; -1.99 2.10 42.77; 2.11 4.14 41.56; 0.06 6.19 40.23; 2.11 4.14 38.42; 0.06 6.19 37.09; 0.06 4.14 35.87; -1.99 2.10 35.87; 2.11 4.14 34.66; 0.06 6.19 33.33; 2.11 4.15 31.52; 0.06 6.19 30.19; 0.06 4.15 28.97; -1.99 2.10 28.97; 2.11 4.15 27.76; 0.06 6.19 26.43; 2.11 4.15 24.62; 0.06 6.20 23.29; 0.06 4.15 22.07; -1.99 2.10 22.07; 2.11 4.15 20.86; 0.06 6.19 19.53; 2.11 4.15 17.72; 0.06 6.20 16.39; 0.06 4.15 15.18; -1.99 2.10 15.17; 2.11 4.14 13.96; 0.04 6.18 12.59; -4.62 8.80 6.00; -6.45 9.26 7.67; -4.62 8.80 9.34; -6.89 11.09 6.01; -8.72 11.53 7.68; -6.88 11.09 9.34; -7.80 7.90 6.00; -9.63 8.35 7.67; -7.80 7.90 9.34; -0.97 1.06 6.01; 1.29 5.61 7.68; -0.98 1.06 9.35; -10.09 10.18 6.01; 0.38 2.42 7.68; -10.08 10.17 9.35; -3.24 3.34 6.01; -5.08 3.79 7.67; -3.24 3.35 9.34; -0.06 4.25 6.01; -1.89 4.70 7.67; -0.06 4.25 9.35; -5.53 5.62 6.00; -7.36 6.07 7.67; -5.53 5.62 9.34; -2.34 6.53 6.00; -4.17 6.97 7.67; -2.33 6.54 9.34"}, "run_times": ["structure search with the learned potential PET-MAD and D3 (204 atoms): 307 s on 16 vCPUs (AMD EPYC).", "r²SCAN+rVV10 relaxation of the stack in our DFT code, with no result: 93 s on 16 vCPUs (AMD EPYC).", "r²SCAN+rVV10 relaxation of the stack in our DFT code (177 atoms): 1,137 s on 32 vCPUs (AMD EPYC).", "r²SCAN+rVV10 gating of the stack in our DFT code, with no result, 2 runs: 689 to 4,244 s each on 60 vCPUs (Intel Xeon).", "r²SCAN+rVV10 gating of the stack with frozen ions in our DFT code (177 atoms): 1,317 s on 60 vCPUs (Intel Xeon).", "r²SCAN+rVV10 dielectric response of the bulk crystal in our DFT code (6 atoms): 34 s on 16 vCPUs (AMD EPYC)."]}